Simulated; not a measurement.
{"formula": "C6H18N4O4", "space_group": "P2_1/c", "property": "orbital make-up of the electronic states", "method": {"name": "r²SCAN+rVV10, with Löwdin's projections of the states", "program": "our DFT code", "known_error": "In our tests on 61 crystals, our DFT code and VASP agreed within 0.05 eV on a centre and 1 point on a share nine times in ten, but another choice of orbitals often changes a share by 10 to 60% of itself, and typically moves a centre by 0.1 eV, or by 0.3 for an early metal's d and 0.7 for a metal's p."}, "notes": ["Our DFT code projects the states on free atoms' orbitals, made orthogonal by Löwdin's method, and our own script averages over energy, so counts and shares are approximate.", "A shell's centre is the mean energy of the middle 80% of its filled states, over all its element's atoms, and its marks are the means around their 10% and 90% points. Its count includes its share of the bonds, so a formally empty shell has one too.", "What a shell has below the lowest energy that is counted, as in the 2s bands of N, O and F, is left out, so its count can be short.", "Energies are from the valence-band top, and states are counted down to −12 eV. A shell may have gaps between its marks, so its centre is a mean and needn't be a level. Weight in a distant band can pull a mark far out, and the centre too.", "The shares of the highest filled and the lowest empty state are means over any states that are degenerate with them. Those within 0.3 eV can differ, since a flatter band nearby can outweigh that state.", "The rest of the states lies in shells that aren't named, such as most elements' outer s, or in no orbital, as between the atoms.", "The remaining notes are on the crystal's structure and ground state.", "In a crystal of molecules, the gap in r²SCAN+rVV10 was typically 35 to 45% narrower than by G₀W₀ in our tests."], "structure": {"cell": {"a": 5.13, "b": 7.079, "c": 14.175, "beta": 100.08}, "sites": [["C", "4e", 0.0395, 0.0619, 0.0441], ["C", "4e", 0.1916, 0.5951, 0.4042], ["C", "4e", 0.452, 0.1065, 0.3597], ["H", "4e", 0.1132, 0.1981, 0.0231], ["H", "4e", 0.146, 0.6492, 0.8497], ["H", "4e", 0.1373, 0.6021, 0.1197], ["H", "4e", 0.2016, -0.0049, 0.0936], ["H", "4e", 0.2538, 0.0376, 0.8756], ["H", "4e", 0.236, 0.2036, 0.2363], ["H", "4e", 0.2846, 0.5161, 0.0257], ["H", "4e", 0.3609, 0.6528, 0.4539], ["H", "4e", 0.4176, 0.7064, 0.26], ["O", "4e", 0.1243, 0.7212, 0.3242], ["O", "4e", 0.2514, 0.0661, 0.397], ["N", "4e", 0.3031, 0.5681, 0.0936], ["N", "4e", 0.4235, 0.1877, 0.2732]], "relaxed_in": "r²SCAN+rVV10", "starting_structure": "a measured one from the Crystallography Open Database"}, "values": {"filled_shells": {"C 2p": {"electrons_per_atom": 2.5, "centre_eV": -4.49, "lower_mark_eV": -7.9, "upper_mark_eV": -1.6}, "H 1s": {"electrons_per_atom": 0.6, "centre_eV": -5.48, "lower_mark_eV": -9.4, "upper_mark_eV": -1.6}, "O 2p": {"electrons_per_atom": 4.8, "centre_eV": -2.82, "lower_mark_eV": -7.2, "upper_mark_eV": -0.5}, "N 2p": {"electrons_per_atom": 4.2, "centre_eV": -4.48, "lower_mark_eV": -8.8, "upper_mark_eV": -0.1}}, "shares_within_0.3_eV_of_the_valence_band_top_percent": {"N 2p": 78, "O 2p": 14, "C 2p": 5, "H 1s": 1, "the rest": 1}, "shares_within_0.3_eV_of_the_conduction_band_bottom_percent": {"C 2p": 37, "H 1s": 17, "N 2p": 16, "O 2p": 7, "the rest": 23}, "shares_of_the_highest_filled_state_percent": {"N 2p": 90, "O 2p": 5, "C 2p": 3, "H 1s": 1, "the rest": 1}, "shares_of_the_lowest_empty_state_percent": {"C 2p": 37, "H 1s": 18, "N 2p": 15, "O 2p": 7, "the rest": 23}}, "ground_state": {"method": "r²SCAN+rVV10", "program": "our DFT code", "energy_above_hull_meV_per_atom": 73, "magnetic_order": "none"}, "notes_on_the_results": {"notes": ["The remaining notes are on the crystal's structure and ground state.", "Its volume ends 8% smaller than in the measured structure from which it began. The calculation leaves out thermal and zero-point expansion."]}, "run_times": {"this_property": ["Our DFT code, r²SCAN+rVV10 single point with density of states (64 atoms, 60 k-points, 352-point k-mesh for the density of states): 53 s on 16 vCPUs (AMD EPYC)."]}}